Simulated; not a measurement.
{"series": "Core levels after adsorption of Hacac on hydroxylated amorphous oxides", "what_changes": "the oxide", "about": "These values are gathered from the members' own records, and the series may have further members that aren't given here. A pair of members is compared in the methods that have both. The methods disagree on it if two put it in opposite orders, each by more than any stated margin, and it's otherwise too close to tell if one is within that margin. Signs are counted likewise. A percentage is null where the mean size is within the margin. Agreement between methods doesn't show that they're right.", "quantities": [{"quantity": "O 1s binding energy from the clean face's vacuum level, in eV", "methods_and_checks": ["Plane-wave PAW DFT in VASP 6.6.1, as the difference of total energies with and without a core hole, corrected on a surface for the hole's periodic images. Each functional takes the same structure, which r²SCAN+rVV10 in our DFT code relaxed, mostly from a learned potential's proposal. Each element's binding energies are tied to one measured line, so the functionals' agreement on their size shows little, and it's their changes between members that test them. The runs have a frozen core, and on our test molecules r²SCAN's 2p shifts of Al, Si, P and S were on average 6 to 7% larger than all-electron PySCF's, by up to 0.6 eV, and some metals' were off by as large a share or more. A small shift whose initial- and final-state parts nearly cancel can be off by a larger one. A member with unlike atoms of an element gives the sort that its note names. Unless the quantity names an element, that atom can be of another element from one member to the next, as the one that binds comes first. Outside metals each face has its own zero, its vacuum level, so a change of binding energy between faces includes that of their potentials, and spectra wouldn't show it as it stands. Members can differ in their site and coverage, and their own records have the known errors."], "members": [{"member": "amorphous Al₂O₃ with 7.2 OH per nm²", "note": "1s of O in Hacac, bonded to C, and to Al of the surface", "r²SCAN": 537.96, "HSE06": 537.96, "PBEsol": 537.97}, {"member": "amorphous SiO₂ with 4.1 OH per nm²", "note": "1s of O in Hacac (which has no bond to the surface), bonded to H and C; its sort is unchecked against measurements", "r²SCAN": 538.79, "HSE06": 538.76, "PBEsol": 538.76}, {"member": "amorphous HfO₂ with 6.7 OH per nm²", "note": "1s of O in Hacac, bonded to C, and to Hf of the surface; its sort is unchecked against measurements", "r²SCAN": 536.91, "HSE06": 536.9, "PBEsol": 536.92}]}, {"quantity": "shift from free Hacac's O bonded to C, in eV", "methods_and_checks": ["Plane-wave PAW DFT in VASP 6.6.1, as the difference of total energies with and without a core hole, corrected on a surface for the hole's periodic images. Each functional takes the same structure, which r²SCAN+rVV10 in our DFT code relaxed, mostly from a learned potential's proposal. Each element's binding energies are tied to one measured line, so the functionals' agreement on their size shows little, and it's their changes between members that test them. The runs have a frozen core, and on our test molecules r²SCAN's 2p shifts of Al, Si, P and S were on average 6 to 7% larger than all-electron PySCF's, by up to 0.6 eV, and some metals' were off by as large a share or more. A small shift whose initial- and final-state parts nearly cancel can be off by a larger one. A member with unlike atoms of an element gives the sort that its note names. Unless the quantity names an element, that atom can be of another element from one member to the next, as the one that binds comes first. Outside metals each face has its own zero, its vacuum level, so a change of binding energy between faces includes that of their potentials, and spectra wouldn't show it as it stands. Members can differ in their site and coverage, and their own records have the known errors."], "members": [{"member": "amorphous Al₂O₃ with 7.2 OH per nm²", "note": "1s of O in Hacac, bonded to C, and to Al of the surface; counted from free Hacac's O bonded to C", "r²SCAN": 0.74, "HSE06": 0.77, "PBEsol": 0.64}, {"member": "amorphous SiO₂ with 4.1 OH per nm²", "note": "1s of O in Hacac (which has no bond to the surface), bonded to C; counted from free Hacac's O bonded to C; its sort is unchecked against measurements", "r²SCAN": 0.42, "HSE06": 0.4, "PBEsol": 0.36}, {"member": "amorphous HfO₂ with 6.7 OH per nm²", "note": "1s of O in Hacac, bonded to C, and to Hf of the surface; counted from free Hacac's O bonded to C; its sort is unchecked against measurements", "r²SCAN": -0.3, "HSE06": -0.28, "PBEsol": -0.41}], "agreement": {"margin": 0.1, "all methods": {"on_each_member's_sign": {"agree": 3, "disagree": 0}, "on_each_pair's_order": {"agree": 3, "disagree": 0}}, "HSE06 against r²SCAN": {"on_each_member's_sign": {"agree": 3, "disagree": 0}, "on_each_pair's_order": {"agree": 3, "disagree": 0}, "mean_difference": 0.01, "mean_absolute_difference_as_percent_of_the_mean_size": 4.8, "mean_absolute_difference_in_changes_between_members_as_percent_of_their_mean_size": 4.8}, "PBEsol against r²SCAN": {"on_each_member's_sign": {"agree": 3, "disagree": 0}, "on_each_pair's_order": {"agree": 3, "disagree": 0}, "mean_difference": -0.09, "mean_absolute_difference_as_percent_of_the_mean_size": 18.5, "mean_absolute_difference_in_changes_between_members_as_percent_of_their_mean_size": 4.8}}}, {"quantity": "C 1s binding energy from the clean face's vacuum level, in eV", "methods_and_checks": ["Plane-wave PAW DFT in VASP 6.6.1, as the difference of total energies with and without a core hole, corrected on a surface for the hole's periodic images. Each functional takes the same structure, which r²SCAN+rVV10 in our DFT code relaxed, mostly from a learned potential's proposal. Each element's binding energies are tied to one measured line, so the functionals' agreement on their size shows little, and it's their changes between members that test them. The runs have a frozen core, and on our test molecules r²SCAN's 2p shifts of Al, Si, P and S were on average 6 to 7% larger than all-electron PySCF's, by up to 0.6 eV, and some metals' were off by as large a share or more. A small shift whose initial- and final-state parts nearly cancel can be off by a larger one. A member with unlike atoms of an element gives the sort that its note names. Unless the quantity names an element, that atom can be of another element from one member to the next, as the one that binds comes first. Outside metals each face has its own zero, its vacuum level, so a change of binding energy between faces includes that of their potentials, and spectra wouldn't show it as it stands. Members can differ in their site and coverage, and their own records have the known errors."], "members": [{"member": "amorphous Al₂O₃ with 7.2 OH per nm²", "note": "1s of C in Hacac, bonded to O and 2 C; its own record has a doubt. Its energy was slow to settle, probably as electrons drifted into a level that the hole pulls down, so every functional's value may include some or all of that transfer. Its values, but for PBEsol's, are from a second start, which stops sooner, with less transfer of electrons, and where a transfer is real the first may be the better.", "HSE06": 293.35, "PBEsol": 292.92}, {"member": "amorphous SiO₂ with 4.1 OH per nm²", "note": "1s of C in Hacac (which has no bond to the surface), bonded to O and 2 C; its sort is unchecked against measurements", "r²SCAN": 292.95, "HSE06": 293.15, "PBEsol": 292.85}, {"member": "amorphous HfO₂ with 6.7 OH per nm²", "note": "1s of C in Hacac, bonded to O and 2 C; its own record has a doubt; its sort is unchecked against measurements. Its energy was slow to settle, probably as electrons drifted into a level that the hole pulls down, so every functional's value may include some or all of that transfer. Its values, but for PBEsol's, are from a second start, which stops sooner, with less transfer of electrons, and where a transfer is real the first may be the better.", "HSE06": 292.59, "PBEsol": 292.12}]}, {"quantity": "shift from free Hacac's C bonded to O and 2 C, in eV", "methods_and_checks": ["Plane-wave PAW DFT in VASP 6.6.1, as the difference of total energies with and without a core hole, corrected on a surface for the hole's periodic images. Each functional takes the same structure, which r²SCAN+rVV10 in our DFT code relaxed, mostly from a learned potential's proposal. Each element's binding energies are tied to one measured line, so the functionals' agreement on their size shows little, and it's their changes between members that test them. The runs have a frozen core, and on our test molecules r²SCAN's 2p shifts of Al, Si, P and S were on average 6 to 7% larger than all-electron PySCF's, by up to 0.6 eV, and some metals' were off by as large a share or more. A small shift whose initial- and final-state parts nearly cancel can be off by a larger one. A member with unlike atoms of an element gives the sort that its note names. Unless the quantity names an element, that atom can be of another element from one member to the next, as the one that binds comes first. Outside metals each face has its own zero, its vacuum level, so a change of binding energy between faces includes that of their potentials, and spectra wouldn't show it as it stands. Members can differ in their site and coverage, and their own records have the known errors."], "members": [{"member": "amorphous Al₂O₃ with 7.2 OH per nm²", "note": "1s of C in Hacac, bonded to O and 2 C; counted from free Hacac's C bonded to O and 2 C (the mean of 2 such atoms, at 292.87 eV in r²SCAN); its own record has a doubt. Its energy was slow to settle, probably as electrons drifted into a level that the hole pulls down, so every functional's value may include some or all of that transfer. Its values, but for PBEsol's, are from a second start, which stops sooner, with less transfer of electrons, and where a transfer is real the first may be the better.", "HSE06": 0.3, "PBEsol": 0.07}, {"member": "amorphous SiO₂ with 4.1 OH per nm²", "note": "1s of C in Hacac (which has no bond to the surface), bonded to O and 2 C; counted from free Hacac's C bonded to O and 2 C (the mean of 2 such atoms, at 292.87 eV in r²SCAN); its sort is unchecked against measurements", "r²SCAN": 0.08, "HSE06": 0.11, "PBEsol": 0.0}, {"member": "amorphous HfO₂ with 6.7 OH per nm²", "note": "1s of C in Hacac, bonded to O and 2 C; counted from free Hacac's C bonded to O and 2 C (the mean of 2 such atoms, at 292.87 eV in r²SCAN); its own record has a doubt; its sort is unchecked against measurements. Its energy was slow to settle, probably as electrons drifted into a level that the hole pulls down, so every functional's value may include some or all of that transfer. Its values, but for PBEsol's, are from a second start, which stops sooner, with less transfer of electrons, and where a transfer is real the first may be the better.", "HSE06": -0.45, "PBEsol": -0.73}]}, {"quantity": "shift from free Hacac's O bonded to H and C, in eV", "methods_and_checks": ["Plane-wave PAW DFT in VASP 6.6.1, as the difference of total energies with and without a core hole, corrected on a surface for the hole's periodic images. Each functional takes the same structure, which r²SCAN+rVV10 in our DFT code relaxed, mostly from a learned potential's proposal. Each element's binding energies are tied to one measured line, so the functionals' agreement on their size shows little, and it's their changes between members that test them. The runs have a frozen core, and on our test molecules r²SCAN's 2p shifts of Al, Si, P and S were on average 6 to 7% larger than all-electron PySCF's, by up to 0.6 eV, and some metals' were off by as large a share or more. A small shift whose initial- and final-state parts nearly cancel can be off by a larger one. A member with unlike atoms of an element gives the sort that its note names. Unless the quantity names an element, that atom can be of another element from one member to the next, as the one that binds comes first. Outside metals each face has its own zero, its vacuum level, so a change of binding energy between faces includes that of their potentials, and spectra wouldn't show it as it stands. Members can differ in their site and coverage, and their own records have the known errors."], "members": [{"member": "amorphous Al₂O₃ with 7.2 OH per nm²", "note": "1s of O in Hacac, bonded to H and C; counted from free Hacac's O bonded to H and C", "r²SCAN": 0.6, "HSE06": 0.65, "PBEsol": 0.49}, {"member": "amorphous SiO₂ with 4.1 OH per nm²", "note": "1s of O in Hacac (which has no bond to the surface), bonded to H and C; counted from free Hacac's O bonded to H and C; its sort is unchecked against measurements", "r²SCAN": 0.11, "HSE06": 0.09, "PBEsol": 0.04}, {"member": "amorphous HfO₂ with 6.7 OH per nm²", "note": "1s of O in Hacac, bonded to H and C; counted from free Hacac's O bonded to H and C; its sort is unchecked against measurements", "r²SCAN": -0.11, "HSE06": -0.08, "PBEsol": -0.24}], "agreement": {"margin": 0.1, "all methods": {"on_each_member's_sign": {"agree": 1, "disagree": 0, "too_close_to_tell": 2}, "on_each_pair's_order": {"agree": 3, "disagree": 0}}, "HSE06 against r²SCAN": {"on_each_member's_sign": {"agree": 1, "disagree": 0, "too_close_to_tell": 2}, "on_each_pair's_order": {"agree": 3, "disagree": 0}, "mean_difference": 0.02, "mean_absolute_difference_as_percent_of_the_mean_size": 12.2, "mean_absolute_difference_in_changes_between_members_as_percent_of_their_mean_size": 9.9}, "PBEsol against r²SCAN": {"on_each_member's_sign": {"agree": 2, "disagree": 0, "too_close_to_tell": 1}, "on_each_pair's_order": {"agree": 3, "disagree": 0}, "mean_difference": -0.103, "mean_absolute_difference_as_percent_of_the_mean_size": 37.8, "mean_absolute_difference_in_changes_between_members_as_percent_of_their_mean_size": 8.5}}}, {"quantity": "shift from free Hacac's C bonded to 3 H and C, in eV", "methods_and_checks": ["Plane-wave PAW DFT in VASP 6.6.1, as the difference of total energies with and without a core hole, corrected on a surface for the hole's periodic images. Each functional takes the same structure, which r²SCAN+rVV10 in our DFT code relaxed, mostly from a learned potential's proposal. Each element's binding energies are tied to one measured line, so the functionals' agreement on their size shows little, and it's their changes between members that test them. The runs have a frozen core, and on our test molecules r²SCAN's 2p shifts of Al, Si, P and S were on average 6 to 7% larger than all-electron PySCF's, by up to 0.6 eV, and some metals' were off by as large a share or more. A small shift whose initial- and final-state parts nearly cancel can be off by a larger one. A member with unlike atoms of an element gives the sort that its note names. Unless the quantity names an element, that atom can be of another element from one member to the next, as the one that binds comes first. Outside metals each face has its own zero, its vacuum level, so a change of binding energy between faces includes that of their potentials, and spectra wouldn't show it as it stands. Members can differ in their site and coverage, and their own records have the known errors."], "members": [{"member": "amorphous Al₂O₃ with 7.2 OH per nm²", "note": "1s of C in Hacac, bonded to 3 H and C; the mean of 1 at -0.49 and 1 at -0.23 in r²SCAN; counted from free Hacac's C bonded to 3 H and C (the one at 290.88 eV in r²SCAN, 1.50 Å from its heavy neighbour) and free Hacac's C bonded to 3 H and C (the one at 291.21 eV in r²SCAN, 1.49 Å from its heavy neighbour)", "r²SCAN": -0.36, "HSE06": -0.34, "PBEsol": -0.45}, {"member": "amorphous SiO₂ with 4.1 OH per nm²", "note": "1s of C in Hacac (which has no bond to the surface), bonded to 3 H and C; counted from free Hacac's C bonded to 3 H and C (the one at 290.88 eV in r²SCAN, 1.50 Å from its heavy neighbour); its sort is unchecked against measurements. Of its like atoms that share a line, only the one with the hole gives the shift. They differ in the gas, so a step to another member can include a change of atom.", "r²SCAN": -0.25, "HSE06": -0.27, "PBEsol": -0.32}, {"member": "amorphous HfO₂ with 6.7 OH per nm²", "note": "1s of C in Hacac, bonded to 3 H and C; counted from free Hacac's C bonded to 3 H and C (the one at 290.88 eV in r²SCAN, 1.50 Å from its heavy neighbour); its sort is unchecked against measurements. Of its like atoms that share a line, only the one with the hole gives the shift. They differ in the gas, so a step to another member can include a change of atom.", "r²SCAN": -0.93, "HSE06": -0.91, "PBEsol": -1.03}], "agreement": {"margin": 0.1, "all methods": {"on_each_member's_sign": {"agree": 3, "disagree": 0}, "on_each_pair's_order": {"agree": 2, "disagree": 0, "too_close_to_tell": 1}}, "HSE06 against r²SCAN": {"on_each_member's_sign": {"agree": 3, "disagree": 0}, "on_each_pair's_order": {"agree": 2, "disagree": 0, "too_close_to_tell": 1}, "mean_difference": 0.00667, "mean_absolute_difference_as_percent_of_the_mean_size": 3.9, "mean_absolute_difference_in_changes_between_members_as_percent_of_their_mean_size": 5.9}, "PBEsol against r²SCAN": {"on_each_member's_sign": {"agree": 3, "disagree": 0}, "on_each_pair's_order": {"agree": 3, "disagree": 0}, "mean_difference": -0.0867, "mean_absolute_difference_as_percent_of_the_mean_size": 16.9, "mean_absolute_difference_in_changes_between_members_as_percent_of_their_mean_size": 4.4}}}, {"quantity": "shift from free Hacac's C bonded to H and 2 C, in eV", "methods_and_checks": ["Plane-wave PAW DFT in VASP 6.6.1, as the difference of total energies with and without a core hole, corrected on a surface for the hole's periodic images. Each functional takes the same structure, which r²SCAN+rVV10 in our DFT code relaxed, mostly from a learned potential's proposal. Each element's binding energies are tied to one measured line, so the functionals' agreement on their size shows little, and it's their changes between members that test them. The runs have a frozen core, and on our test molecules r²SCAN's 2p shifts of Al, Si, P and S were on average 6 to 7% larger than all-electron PySCF's, by up to 0.6 eV, and some metals' were off by as large a share or more. A small shift whose initial- and final-state parts nearly cancel can be off by a larger one. A member with unlike atoms of an element gives the sort that its note names. Unless the quantity names an element, that atom can be of another element from one member to the next, as the one that binds comes first. Outside metals each face has its own zero, its vacuum level, so a change of binding energy between faces includes that of their potentials, and spectra wouldn't show it as it stands. Members can differ in their site and coverage, and their own records have the known errors."], "members": [{"member": "amorphous Al₂O₃ with 7.2 OH per nm²", "note": "1s of C in Hacac, bonded to H and 2 C; counted from free Hacac's C bonded to H and 2 C", "r²SCAN": 0.29, "HSE06": 0.33, "PBEsol": 0.19}, {"member": "amorphous SiO₂ with 4.1 OH per nm²", "note": "1s of C in Hacac (which has no bond to the surface), bonded to H and 2 C; counted from free Hacac's C bonded to H and 2 C; its sort is unchecked against measurements", "r²SCAN": -0.08, "HSE06": -0.09, "PBEsol": -0.15}, {"member": "amorphous HfO₂ with 6.7 OH per nm²", "note": "1s of C in Hacac, bonded to H and 2 C; counted from free Hacac's C bonded to H and 2 C; its sort is unchecked against measurements", "r²SCAN": -0.47, "HSE06": -0.44, "PBEsol": -0.58}], "agreement": {"margin": 0.1, "all methods": {"on_each_member's_sign": {"agree": 2, "disagree": 0, "too_close_to_tell": 1}, "on_each_pair's_order": {"agree": 3, "disagree": 0}}, "HSE06 against r²SCAN": {"on_each_member's_sign": {"agree": 2, "disagree": 0, "too_close_to_tell": 1}, "on_each_pair's_order": {"agree": 3, "disagree": 0}, "mean_difference": 0.02, "mean_absolute_difference_as_percent_of_the_mean_size": 9.5, "mean_absolute_difference_in_changes_between_members_as_percent_of_their_mean_size": 6.6}, "PBEsol against r²SCAN": {"on_each_member's_sign": {"agree": 2, "disagree": 0, "too_close_to_tell": 1}, "on_each_pair's_order": {"agree": 3, "disagree": 0}, "mean_difference": -0.0933, "mean_absolute_difference_as_percent_of_the_mean_size": 33.3, "mean_absolute_difference_in_changes_between_members_as_percent_of_their_mean_size": 5.3}}}, {"quantity": "shift from the substrate's own line, of a surface atom that the species has changed, in eV", "methods_and_checks": ["Plane-wave PAW DFT in VASP 6.6.1, as the difference of total energies with and without a core hole, corrected on a surface for the hole's periodic images. Each functional takes the same structure, which r²SCAN+rVV10 in our DFT code relaxed, mostly from a learned potential's proposal. Each element's binding energies are tied to one measured line, so the functionals' agreement on their size shows little, and it's their changes between members that test them. The runs have a frozen core, and on our test molecules r²SCAN's 2p shifts of Al, Si, P and S were on average 6 to 7% larger than all-electron PySCF's, by up to 0.6 eV, and some metals' were off by as large a share or more. A small shift whose initial- and final-state parts nearly cancel can be off by a larger one. A member with unlike atoms of an element gives the sort that its note names. Unless the quantity names an element, that atom can be of another element from one member to the next, as the one that binds comes first. Outside metals each face has its own zero, its vacuum level, so a change of binding energy between faces includes that of their potentials, and spectra wouldn't show it as it stands. Members can differ in their site and coverage, and their own records have the known errors."], "members": [{"member": "amorphous Al₂O₃ with 7.2 OH per nm²", "note": "2p3/2 of surface Al bonded to 5 O, and to O of the species", "r²SCAN": 0.76, "HSE06": 0.77, "PBEsol": 0.73}, {"member": "amorphous HfO₂ with 6.7 OH per nm²", "note": "4f7/2 of surface Hf bonded to 6 O, and to O of the species; its sort is unchecked against measurements", "r²SCAN": 0.32, "HSE06": 0.34, "PBEsol": 0.3}], "agreement": {"margin": 0.1, "all methods": {"on_each_member's_sign": {"agree": 2, "disagree": 0}, "on_each_pair's_order": {"agree": 1, "disagree": 0}}, "HSE06 against r²SCAN": {"on_each_member's_sign": {"agree": 2, "disagree": 0}, "on_each_pair's_order": {"agree": 1, "disagree": 0}, "mean_difference": 0.015, "mean_absolute_difference_as_percent_of_the_mean_size": 2.8, "mean_absolute_difference_in_changes_between_members_as_percent_of_their_mean_size": 2.3}, "PBEsol against r²SCAN": {"on_each_member's_sign": {"agree": 2, "disagree": 0}, "on_each_pair's_order": {"agree": 1, "disagree": 0}, "mean_difference": -0.025, "mean_absolute_difference_as_percent_of_the_mean_size": 4.6, "mean_absolute_difference_in_changes_between_members_as_percent_of_their_mean_size": 2.3}}}]}